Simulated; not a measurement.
{"formula": "Pb3SnSe4", "space_group": "P4/mmm", "property": "band gap", "method": {"name": "HSE06, without phonons or spin–orbit coupling, but for the values that name the coupling", "program": "dft", "known_error": "In our tests on 27 semiconductors to which it gave under 1 eV, HSE06 missed the measured gap by 0.2 eV on average."}, "notes": ["The change that spin–orbit coupling makes to the gap is from HSE06 made self-consistent with it.", "In our tests on 16 gaps under 4 eV, HSE06 with the coupling was 0.2 eV narrower than measured on average, and it can be 1 eV narrower in an ionic crystal."], "caution": "Some of these results are doubtful; see the notes after them.", "values": {"band_gap_eV": 0.14, "gap_type": "direct", "valence_top_at": "X", "conduction_bottom_at": "X", "least_direct_gap_eV": 0.14, "band_gap_with_spin_orbit_eV": 0.0}, "structure": {"cell": {"a": 4.317, "c": 12.208}, "sites": [["Pb", "1a", 0, 0, 0], ["Pb", "2h", 0.5, 0.5, 0.2512], ["Sn", "1b", 0, 0, 0.5], ["Se", "1c", 0.5, 0.5, 0], ["Se", "1d", 0.5, 0.5, 0.5], ["Se", "2g", 0, 0, 0.2538]], "relaxed_in": "r²SCAN+rVV10", "starting_structure": "a calculated one from the Alexandria database"}, "ground_state": {"method": "r²SCAN+rVV10", "program": "dft", "energy_above_hull_meV_per_atom": 15, "band_gap_eV": 0.0, "band_gap_with_spin_orbit_eV": 0.0, "magnetic_order": "none"}, "notes_on_the_results": {"notes": ["With the coupling, any gap is under 0.05 eV.", "The remaining notes are on the crystal's structure and ground state.", "The ground state's bands, in r²SCAN+rVV10, touch or overlap only slightly, and that functional can close a real gap."]}, "run_times": {"this_property": ["HSE06 single point with band energies, 6 runs (8 atoms): from 15 s (50 k-points, bands at 1 k-point) to 70 s (147 k-points, bands at 7 k-points) on 16 vCPUs (Intel Xeon), summing to 4.1 min.", "HSE06+SOC single point with band energies (8 atoms, 50 k-points, bands at 3 k-points): 99 s on 32 vCPUs (Intel Xeon).", "Together these used 2.0 vCPU-hours."]}}